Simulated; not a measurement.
{"formula": "TlEuI3", "space_group": "Cmcm", "property": "refractive index and optical absorption", "method": {"name": "r²SCAN+rVV10 by independent particles, moved to HSE06's gap, without excitons, local fields, phonons or spin–orbit coupling", "program": "dft", "known_error": "In our test on PbTe, whose gap spin–orbit coupling nearly closes, this method falsely made it a solar cell of 28% efficiency."}, "notes": ["Spin–orbit coupling, which is left out, may change the gap and this spectrum.", "The onsets share the error of HSE06's gap. In our tests on three rock-salt chalcogenides of divalent europium, HSE06's gap was 1 to 1.5 eV narrower than the measured one, and we have no test on its other compounds.", "Coordinates of k are in the reciprocal axes of the conventional cell.", "The remaining notes are on the crystal's structure and ground state.", "r²SCAN can make the volume of a compound of divalent Eu 5% too small.", "r²SCAN puts europium's filled 4f states too high, so the real gap may be much wider than r²SCAN's.", "The ground state's two gaps alone don't show whether spin–orbit coupling has inverted the bands.", "With spin–orbit coupling a gap in r²SCAN+rVV10 is usually too narrow, unless the bands are inverted, so it needn't be nearer the real one than the gap without.", "r²SCAN+rVV10 can choose the wrong magnetic order, or give one to a crystal that really has none."], "caution": "Some of these results are doubtful; see the notes after them.", "structure": {"cell": {"a": 4.643, "b": 15.025, "c": 11.804}, "sites": [["Tl", "4c", 0, 0.2499, 0.25], ["Eu", "4a", 0, 0, 0], ["I", "4c", 0, 0.919, 0.25], ["I", "8f", 0, 0.3578, 0.5593]], "relaxed_in": "r²SCAN+rVV10", "starting_structure": "a calculated one, made by putting other elements into a structure from the Materials Project or the Crystallography Open Database and relaxing it with the learned potential PET-OMat"}, "values": {"refractive_index_at_long_wavelengths": 2.02, "electronic_permittivity": 4.09, "refractive_index_at_589_nm": 2.09, "refractive_index_at_589_nm_by_polarisation": {"along a": 2.13, "along b": 2.08, "along c": 2.07}, "birefringence_at_long_wavelengths": 0.052, "birefringence_at_589_nm": 0.068, "abbe_number": 18, "onset_of_direct_absorption_at_1_per_μm_eV": 2.99, "onset_above_band_gap_eV": 0.1, "onset_of_direct_absorption_at_10_per_μm_eV": 3.79, "direct_absorption_at_589_nm_per_μm": 0, "efficiency_of_an_ideal_solar_cell_0.5_μm_thick_by_direct_absorption_percent": 4.6}, "ground_state": {"method": "r²SCAN+rVV10", "program": "dft", "energy_above_hull_meV_per_atom": 0, "magnetic_order": "ferromagnetic", "kind_of_order_is_decided_in_this_method": false}, "notes_on_the_results": {"notes": ["Spin–orbit coupling takes much of r²SCAN+rVV10's gap, so this spectrum, which lacks it, may be far from the real one.", "Every transition is moved up by 1.97 eV, which makes the least direct gap 2.89 eV, as in HSE06. That is also its band gap.", "The transition across r²SCAN+rVV10's least direct gap, at the zone-boundary point k = (0, 1, 0), is weak: its Kane energy 2|p|²/m is 0.16 eV, as a mean over polarisations (0.45 along a, 0.01 along b and 0.02 along c). That is summed over the 4 transitions within about 0.03 eV of the lowest. The first transition at that point whose mean Kane energy is 1 eV or more lies 2.90 eV higher.", "Some polarisation reaches 1 per μm at 2.92 eV, and at 3.25 eV all of them do, a spread of 0.33 eV. By axis, it is first reached at 2.92 eV along a, 3.23 eV along b and 3.25 eV along c.", "Up to 10 eV, the mean ε₂, smoothed by 0.1 eV, has peaks of 1.0 at 3.8 eV and 13 at 7.0 eV.", "Sunlight (AM1.5G) offers 2.5 mA/cm² above the band gap of 2.89 eV, of which a film 500 nm thick on a mirror, with no reflection at its front, absorbs 1.9. With only the radiative loss of a perfect absorber with that gap, a film's efficiency would be 4.6%. That is as uncertain as the absorption near the edge.", "The shift exceeds the gap that it corrects, so the strength of the absorption near the edge is uncertain. Where that absorption is strong, the index is uncertain too, even at long wavelengths. In a magnet one shift for all transitions is crude, and those within an ion's own shell, which colour many such crystals, are missing. With Tl, spin–orbit coupling could lower the edge by anything from almost nothing to about 1.2 eV, and no value from this spectrum is corrected for that. If p, d or f levels of Tl and I form a band edge, spin–orbit coupling mixes them, which can brighten a weak or forbidden transition, though not one that parity forbids, and can shrink the spread between polarisations. r²SCAN+rVV10 misplaces the f levels of Eu, so the transitions from or to them are unreliable.", "The remaining notes are on the crystal's structure and ground state.", "The magnetic order is undecided, since the lowest states are too close to rank with confidence.", "The gap depends on the order: in r²SCAN+rVV10 and on the same k-points, another state, with opposed spins and no net moment, has a gap that is 0.10 eV wider."]}, "run_times": {"this_property": ["HSE06 single point with band energies (10 atoms, 24 k-points, bands at 3 k-points, spin-polarised): 34 s on 16 vCPUs (AMD EPYC).", "r²SCAN+rVV10 single point with independent-particle optics (10 atoms, 96 k-points, 181 bands, k·p interpolation between the k-points, spin-polarised): 67 s on 16 vCPUs (Intel Xeon).", "r²SCAN+rVV10 single point with independent-particle optics (10 atoms, 96 k-points, 1 k-point for the optics, 43 empty bands, spin-polarised): 50 s on 16 vCPUs (Intel Xeon).", "Together these used 40 vCPU-minutes."]}}